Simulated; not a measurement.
{"formula": "BaGeReO6", "space_group": "P312", "property": "refractive index and optical absorption", "method": {"name": "r²SCAN by independent particles, moved to HSE06's gap, without excitons, local fields, phonons or spin–orbit coupling", "program": "dft", "known_error": "We have no test on magnets, and in our tests on 54 other crystals with direct gaps over 1.2 eV, it missed the refractive index measured below the gap by 3% on average."}, "notes": ["Spin–orbit coupling, which is left out, may change the gap and this spectrum.", "The onsets share the error of HSE06's gap. In our one test on a magnet of a 4d or 5d metal HSE06's gap was about 2 eV wider than the measured one, and in 44 magnetic insulators of 3d metals it missed by 0.7 eV on average.", "The remaining notes are on the crystal's structure and ground state.", "With spin–orbit coupling a gap in r²SCAN is usually too narrow, so it needn't be nearer the real one than the gap without.", "The magnetic orders were compared without spin–orbit coupling, which is strong on Re, and can change which is lowest.", "r²SCAN can choose the wrong magnetic order, or give one to a crystal that really has none."], "caution": "Some of these results are doubtful; see the notes after them.", "structure": {"cell": {"a": 5.16, "c": 5.659}, "sites": [["Ba", "1a", 0, 0, 0], ["Ge", "1d", "1/3", "2/3", 0.5], ["Re", "1f", "2/3", "1/3", 0.5], ["O", "6l", 0.405, -0.0019, 0.308]], "relaxed_in": "r²SCAN", "starting_structure": "a calculated one from the Alexandria database"}, "values": {"refractive_index_at_long_wavelengths": 2.09, "electronic_permittivity": 4.38, "refractive_index_at_589_nm": 2.37, "refractive_index_at_589_nm_by_polarisation": {"across c": 2.5, "along c": 2.06}, "birefringence_at_long_wavelengths": 0.184, "birefringence_at_589_nm": 0.477, "abbe_number": null, "onset_of_direct_absorption_at_1_per_μm_eV": 2.17, "onset_above_band_gap_eV": 0.18, "onset_of_direct_absorption_at_10_per_μm_eV": 2.4, "direct_absorption_at_589_nm_per_μm": 0, "efficiency_of_an_ideal_solar_cell_0.5_μm_thick_by_direct_absorption_percent": 15.5}, "ground_state": {"method": "r²SCAN", "program": "dft", "energy_above_hull_meV_per_atom": 56, "magnetic_order": "antiferromagnetic", "kind_of_order_is_decided_in_this_method": false}, "notes_on_the_results": {"notes": ["Every transition is moved up by 1.18 eV, which makes the least direct gap 2.17 eV, as in HSE06. The band gap in HSE06 is 1.99 eV, and without phonons nothing is absorbed between the two.", "The transition across r²SCAN's least direct gap is weak: its Kane energy 2|p|²/m is 0.01 eV, as a mean over polarisations (0.02 across c and 0.00 along c). No transition at that point up to 3.0 eV higher has a mean Kane energy of 1 eV.", "Some polarisation reaches 1 per μm at 2.17 eV, and at 2.38 eV all of them do, a spread of 0.21 eV. By axis, it is first reached at 2.17 eV across c and 2.38 eV along c.", "Up to 9 eV, the mean ε₂, smoothed by 0.1 eV, has peaks of 2.7 at 2.7 eV and 6.0 at 5.5 eV.", "The mean index rises by 0.0405 from 656 to 486 nm, for an Abbe number of 33.9, which doesn't count, since the crystal absorbs at or near those wavelengths.", "Sunlight (AM1.5G) offers 14.8 mA/cm² above the band gap of 1.99 eV, of which a film 500 nm thick on a mirror, with no reflection at its front, absorbs 10.0 by direct transitions. With only the radiative loss of a perfect absorber with that gap, a film's efficiency would be 15.5%. That is as uncertain as the absorption near the edge.", "The shift exceeds the gap that it corrects, so the strength of the absorption near the edge is uncertain. Where that absorption is strong, the index is uncertain too, even at long wavelengths. In a magnet one shift for all transitions is crude, and those within an ion's own shell, which colour many such crystals, are missing. Its magnetic order, with its orbitals, has less symmetry than the given structure, and so adds to any difference between polarisations. Domains, or warmth, would average that part out. If p, d or f levels of Re form a band edge, spin–orbit coupling mixes them, which can brighten a weak or forbidden transition, though not one that parity forbids, and can shrink the spread between polarisations.", "The order of its spins splits polarisations that the given structure makes alike, so the spread of the onsets is unsure, and the birefringence may owe something to that order.", "The remaining notes are on the crystal's structure and ground state.", "The magnetic order is undecided, since the states that were compared may fill their orbitals differently.", "Without a U, the gap in r²SCAN of a compound with moments on an open d shell can be several times too narrow."]}, "run_times": {"this_property": ["HSE06 single point with band energies (18 atoms, 36 k-points, bands at 5 k-points, spin-polarised): 1.7 min on 16 vCPUs (Intel Xeon).", "r²SCAN single point with independent-particle optics (18 atoms, 147 k-points, 151 bands, k·p interpolation between the k-points, spin-polarised): 1.9 min on 16 vCPUs (Intel Xeon).", "r²SCAN single point with independent-particle optics (18 atoms, 147 k-points, 1 k-point for the optics, 44 empty bands, spin-polarised): 18 s on 16 vCPUs (AMD EPYC).", "Together these used 62 vCPU-minutes."]}}